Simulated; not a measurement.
{"formula": "NiRu2Ir9", "space_group": "P4/mmm", "property": "orbital make-up of the electronic states", "method": {"name": "r²SCAN, with Löwdin's projections of the states", "program": "our DFT code", "known_error": "In our tests on 61 crystals, our DFT code and VASP agreed within 0.05 eV on a centre and 1 point on a share nine times in ten, but another choice of orbitals often changes a share by 10 to 60% of itself, and typically moves a centre by 0.1 eV, or by 0.3 for an early metal's d and 0.7 for a metal's p."}, "notes": ["Our DFT code projects the states on free atoms' orbitals, made orthogonal by Löwdin's method, and our own script averages over energy, so counts and shares are approximate.", "A shell's centre is the mean energy of the middle 80% of its filled states, over all its element's atoms, and its marks are the means around their 10% and 90% points. Its count includes its share of the bonds, so a formally empty shell has one too.", "Energies are from the Fermi level, and states are counted down to −12 eV. A shell may have gaps between its marks, so its centre is a mean and needn't be a level. Weight in a distant band can pull a mark far out, and the centre too.", "Densities of states are of both spins, and are converged to about 5%, except beside narrow peaks and in dips. Those at the Fermi level are averaged over about 0.1 eV, so beside a steep edge they take in its tail.", "The rest of the states lies in shells that aren't named, such as most elements' outer s, or in no orbital, as between the atoms. Most metals' empty p shells aren't projected on, so their neighbours' counts and shares take in part of that weight.", "These states are calculated without spin–orbit coupling, which would split Ir 5d."], "caution": "The crystal's structure or ground state is in some doubt; see the notes after the results.", "structure": {"cell": {"a": 3.809, "c": 11.442}, "sites": [["Ni", "1a", 0, 0, 0], ["Ru", "2g", 0, 0, 0.3275], ["Ir", "1c", 0.5, 0.5, 0], ["Ir", "2e", 0, 0.5, 0.5], ["Ir", "2h", 0.5, 0.5, 0.3341], ["Ir", "4i", 0, 0.5, 0.166]], "relaxed_in": "r²SCAN", "starting_structure": "a calculated one from the Alexandria database"}, "values": {"filled_shells": {"Ni 3d": {"electrons_per_atom": 8.8, "centre_eV": -2.14, "lower_mark_eV": -4.3, "upper_mark_eV": -0.7}, "Ru 4d": {"electrons_per_atom": 7.2, "centre_eV": -3.52, "lower_mark_eV": -6.7, "upper_mark_eV": -0.8}, "Ir 5d": {"electrons_per_atom": 7.8, "centre_eV": -3.91, "lower_mark_eV": -6.7, "upper_mark_eV": -1.0}}, "states_at_the_fermi_level_per_eV_per_atom": 0.85, "mean_states_per_eV_per_atom_in_ranges_from_the_fermi_level": {"−1.5 to 0 eV": 1.01, "−0.3 to 0 eV": 0.82, "0 to 0.3 eV": 0.94, "0 to 1.5 eV": 1.07}, "shares_at_the_fermi_level_percent": {"Ir 5d": 67, "Ru 4d": 17, "Ni 3d": 10, "the rest": 6}, "states_at_the_fermi_level_per_eV_per_atom_of_its_element": {"Ni 3d": 1.04, "Ru 4d": 0.88, "Ir 5d": 0.76}}, "ground_state": {"method": "r²SCAN", "program": "our DFT code", "energy_above_hull_meV_per_atom": 14, "magnetic_order": "ferromagnetic", "kind_of_order_is_decided_in_this_method": false}, "notes_on_the_results": {"notes": ["Within 1.5 eV of the Fermi level the density of states, per eV and atom and averaged over about 0.1 eV, is highest (1.32) at the lower end of that range. Within 1.5 eV of the Fermi level it is lowest (0.56) at the upper end of that range.", "The remaining notes are on the crystal's structure and ground state.", "The magnetic order is undecided, since the lowest states are too close to rank with confidence. DFT often gives a metal weak moments that the real one lacks, so this one's may not be real."]}, "run_times": {"this_property": ["Our DFT code, r²SCAN single point with density of states (12 atoms, 243 k-points, 1,734-point k-mesh for the density of states, spin-polarised): 33 s on 16 vCPUs (AMD EPYC)."]}}